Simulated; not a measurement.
{"formula": "Ta3Nb4Mo", "space_group": "P4/mmm", "property": "orbital make-up of the electronic states", "method": {"name": "r²SCAN, with Löwdin's projections of the states", "program": "our DFT code", "known_error": "In our tests on 61 crystals, our DFT code and VASP agreed within 0.05 eV on a centre and 1 point on a share nine times in ten, but another choice of orbitals often changes a share by 10 to 60% of itself, and typically moves a centre by 0.1 eV, or by 0.3 for an early metal's d and 0.7 for a metal's p."}, "notes": ["Our DFT code projects the states on free atoms' orbitals, made orthogonal by Löwdin's method, and our own script averages over energy, so counts and shares are approximate.", "A shell's centre is the mean energy of the middle 80% of its filled states, over all its element's atoms, and its marks are the means around their 10% and 90% points. Its count includes its share of the bonds, so a formally empty shell has one too.", "Energies are from the Fermi level, and states are counted down to −17 eV. A shell may have gaps between its marks, so its centre is a mean and needn't be a level. Weight in a distant band can pull a mark far out, and the centre too.", "Densities of states are of both spins, and are converged to about 5%, except beside narrow peaks and in dips. Those at the Fermi level are averaged over about 0.1 eV, so beside a steep edge they take in its tail.", "The rest of the states lies in shells that aren't named, such as most elements' outer s, or in no orbital, as between the atoms. Most metals' empty p shells aren't projected on, so their neighbours' counts and shares take in part of that weight.", "These states are calculated without spin–orbit coupling, which would split Ta 5d."], "structure": {"cell": {"a": 3.274, "c": 13.206}, "sites": [["Ta", "1a", 0, 0, 0], ["Ta", "2g", 0, 0, 0.2517], ["Nb", "2h", 0.5, 0.5, 0.1266], ["Nb", "2h", 0.5, 0.5, 0.3811], ["Mo", "1b", 0, 0, 0.5]], "relaxed_in": "r²SCAN", "starting_structure": "a calculated one from the Alexandria database"}, "values": {"filled_shells": {"Ta 5d": {"electrons_per_atom": 3.9, "centre_eV": -1.66, "lower_mark_eV": -3.5, "upper_mark_eV": -0.3}, "Nb 4d": {"electrons_per_atom": 4.3, "centre_eV": -1.78, "lower_mark_eV": -3.6, "upper_mark_eV": -0.3}, "Mo 4d": {"electrons_per_atom": 5.3, "centre_eV": -1.86, "lower_mark_eV": -3.5, "upper_mark_eV": -0.4}}, "states_at_the_fermi_level_per_eV_per_atom": 1.19, "mean_states_per_eV_per_atom_in_ranges_from_the_fermi_level": {"−1.5 to 0 eV": 1.43, "−0.3 to 0 eV": 1.5, "0 to 0.3 eV": 0.99, "0 to 1.5 eV": 0.57}, "shares_at_the_fermi_level_percent": {"Nb 4d": 43, "Ta 5d": 34, "Mo 4d": 8, "the rest": 15}, "states_at_the_fermi_level_per_eV_per_atom_of_its_element": {"Ta 5d": 1.08, "Nb 4d": 1.01, "Mo 4d": 0.78}}, "ground_state": {"method": "r²SCAN", "program": "our DFT code", "energy_above_hull_meV_per_atom": 33, "magnetic_order": "none"}, "notes_on_the_results": {"notes": ["Within 1.5 eV of the Fermi level the density of states, per eV and atom and averaged over about 0.1 eV, is highest (1.83) at −0.35 eV. It stays above half of that from −1.98 to +0.23 eV, which reaches beyond those 1.5 eV. Within 1.5 eV of the Fermi level it is lowest (0.34) at +1.05 eV."]}, "run_times": {"this_property": ["Our DFT code, r²SCAN single point with density of states (8 atoms, 363 k-points, 2,000-point k-mesh for the density of states): 13 s on 16 vCPUs (AMD EPYC)."]}}